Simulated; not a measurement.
{"property": "binding energies and charge levels of a defect pair", "host": "monoclinic HfO₂", "formula": "HfO2", "space_group": "P2_1/c", "defect": "Zr on a site of Hf next to a vacancy of O", "symbol": "Zr_Hf–v_O", "method": "The defects' values and the gaps are calculated by DFT, and not measured. The main ones are the hybrid HSE06's, with PBE0's and r²SCAN's beside them where those were obtained. The program is the DFT code, a plane-wave PAW code, at 420 eV, with one mean-value k-point in each supercell. In every functional the cell is held at r²SCAN's lattice, and the host's sites and the distances between them are r²SCAN's. At each charge r²SCAN relaxed many starts in the small cell (sites, bonds made or broken, spins and random moves), and the best of those in the main cell. HSE06 then relaxed the best few at the charges that might be stable, with further starts where a carrier might settle on one atom. PBE0, whose gap is wider, relaxed HSE06's lowest states again. Charged cells have Kumagai and Oba's correction (Phys. Rev. B 89, 195205), by our own code, with the static permittivity. Band edges are the perfect crystal's in the same functional, a hybrid's from a coarse mesh plus r²SCAN's change to a fine one, and they aren't shifted to the measured gap. As a check of the size, r²SCAN's lowest structures were relaxed again in the large cell. There is no spin–orbit coupling, dispersion term or vibrational energy. Each run's spin is collinear and fixed. Open shells with no net spin were tried only on dangling bonds in a covalent crystal, or where some moments had turned over by themselves. Holes on separate anions were mostly tried only with parallel spins, so their net spin is undecided.", "known_error": "Against 60 measured levels of pairs, most of them in Si and none a deep one in an oxide, this method's HSE06 missed by 0.09 eV on average and by at most 0.42, so close levels or spins may be in the wrong order, and 14 of the 60 came out metastable or at or beyond a band's edge. Against 18 measured binding energies HSE06 missed by 0.21 eV on average and by at most 0.74, nearly always binding too strongly. Other functionals' values weren't checked against measurements. Levels in wide-gap oxides and nitrides are probably less sure, since they move with the share of exact exchange. The large cell moved about 95% of r²SCAN's levels and bindings by 0.09 eV or less, though it tends to move a layered host's further. Searching 61 defects again, with three times the random moves, found a lower state in HSE06 for 5 of them, by 0.2 to 0.5 eV, and at 7 of 183 stable charges.", "definitions": "The two parts are nearest neighbours of their kinds of site, and an interstitial lies beside its partner or on an atom beside it. A binding energy is the separate parts' energy less the pair's, so it's positive where they attract. At a fixed charge the parts share it in the cheapest way that their counted states allow, which may leave a hole (h⁺) or an electron (e⁻) to the crystal. At a given Fermi level each has its own stable charge, and electrons come and go at that level. A neutral defect is the lowest of its neutral state and its charged ones with their carriers given to the crystal, at the band's edge or self-trapped. Each charge has the lowest sites, shape and spin that were found for it, so a level may join states on unlike sites. Levels are thermodynamic. Stable charges, structures and unlabelled values are HSE06's. A level at or just beyond an edge is of a localised state, and may lie inside the real gap, above all where HSE06's is too narrow. Another functional's values are for the same charges, from its own valence band, and may lie outside its own gap. They're left out where no such state was obtained in it, or its lowest isn't counted. A state isn't counted if a carrier has over 30% of its weight spread on the far half of the atoms, so shallow, hydrogen-like levels are missing, and such a donor or acceptor shows as charged across the gap. Nor is one in which the host breaks down at an extreme charge, by joining its anions with more holes than the parts bring or by further atoms leaving their sites, though most that have a milder charge's shape do count, as do most pairs with v_O at +2. Such states weren't searched in full. A state's energy is its cell's less the perfect cell's, with its electrons exchanged at the valence band's top and no reservoir for its atoms. Its nearest atoms are in Å from its middle. An atom's moment is the spin in its share of the cell, which can be a neighbour's dangling bond's. A small v is a vacancy.", "notes_with_values_in_HSE06_unless_they_name_another_method": ["Some of these results are doubtful; see the notes after them."], "band_gap_eV": {"HSE06": 5.69, "PBE0": 6.45, "r2SCAN": 4.59}, "binding_energies": {"at_fixed_charge": [{"reaction": "Zr_Hf(0) + v_O(+2) → Zr_Hf–v_O(+2)", "binding_eV": {"HSE06": 0.03, "PBE0": 0.02, "r2SCAN": 0.02, "r2SCAN_in_the_large_cell": 0.03}}, {"reaction": "Zr_Hf(0) + v_O(+1) → Zr_Hf–v_O(+1)", "binding_eV": {"HSE06": 0.07, "PBE0": 0.07, "r2SCAN": 0.09, "r2SCAN_in_the_large_cell": 0.09}}, {"reaction": "Zr_Hf(0) + v_O(0) → Zr_Hf–v_O(0)", "binding_eV": {"HSE06": 0.07, "PBE0": 0.07, "r2SCAN": 0.08, "r2SCAN_in_the_large_cell": 0.08}}, {"reaction": "Zr_Hf(0) + v_O(-1) → Zr_Hf–v_O(-1)", "binding_eV": {"HSE06": 0.24, "PBE0": 0.24, "r2SCAN": 0.24, "r2SCAN_in_the_large_cell": 0.24}}, {"reaction": "Zr_Hf(-1) + v_O(-1) → Zr_Hf–v_O(-2)", "binding_eV": {"HSE06": 0.24, "PBE0": 0.25, "r2SCAN": 0.22}}], "by_fermi_level_in_HSE06": [{"fermi_level": "the host's own trapped hole's", "reaction": "Zr_Hf(0) + v_O(+2) → Zr_Hf–v_O(+2)", "binding_eV": {"HSE06": 0.03}}, {"fermi_level": "mid-gap", "reaction": "Zr_Hf(0) + v_O(+2) → Zr_Hf–v_O(+2)", "binding_eV": {"HSE06": 0.03}}, {"fermi_level": "the conduction band's bottom", "reaction": "Zr_Hf(-1) + v_O(-2) → Zr_Hf–v_O(-2) + e⁻", "binding_eV": {"HSE06": 0.19}}], "between_neutral_defects_in_HSE06": {"binding_eV": {"HSE06": 0.07}, "with_their_carriers_in_the_crystal": []}, "further_apart_in_r2SCAN": {"charge": 2, "about": "Some pairings beyond nearest neighbours, on the nearest pair's kinds of site, each relaxed once at its spin, with no search. A negative energy means that it's bound more strongly.", "pairings": [{"sites_apart_Å": 3.57, "energy_above_the_nearest_pair_eV": {"r2SCAN": 0.01}}, {"sites_apart_Å": 3.73, "energy_above_the_nearest_pair_eV": {"r2SCAN": 0.01}}, {"sites_apart_Å": 3.92, "energy_above_the_nearest_pair_eV": {"r2SCAN": 0.02}}, {"sites_apart_Å": 4.28, "energy_above_the_nearest_pair_eV": {"r2SCAN": 0.01}}, {"sites_apart_Å": 4.52, "energy_above_the_nearest_pair_eV": {"r2SCAN": 0.0}}, {"sites_apart_Å": 4.77, "energy_above_the_nearest_pair_eV": {"r2SCAN": 0.0}}, {"sites_apart_Å": 4.87, "energy_above_the_nearest_pair_eV": {"r2SCAN": 0.03}}, {"sites_apart_Å": 4.98, "energy_above_the_nearest_pair_eV": {"r2SCAN": 0.04}}]}}, "stable_charges_in_HSE06": [2, 1, 0, -1, -2], "charge_transition_levels": [{"transition": "(+2/+1)", "above_valence_band_eV": {"HSE06": 3.58, "PBE0": 3.96, "r2SCAN": 2.78, "r2SCAN_in_the_large_cell": 2.79}, "below_conduction_band_in_HSE06_eV": 2.1}, {"transition": "(+1/0)", "above_valence_band_eV": {"HSE06": 4.02, "PBE0": 4.4, "r2SCAN": 3.3, "r2SCAN_in_the_large_cell": 3.3}, "below_conduction_band_in_HSE06_eV": 1.67}, {"transition": "(0/-1)", "above_valence_band_eV": {"HSE06": 5.15, "PBE0": 5.55, "r2SCAN": 4.31, "r2SCAN_in_the_large_cell": 4.31}, "below_conduction_band_in_HSE06_eV": 0.54}, {"transition": "(-1/-2)", "above_valence_band_eV": {"HSE06": 5.58, "PBE0": 5.98, "r2SCAN": 4.73, "r2SCAN_in_the_large_cell": 4.74}, "below_conduction_band_in_HSE06_eV": 0.11}], "parts_alone": {"Zr_Hf": {"stable_charges_in_HSE06": [0, -1], "charge_transition_levels": [{"transition": "(0/-1)", "above_valence_band_eV": {"HSE06": 5.58, "PBE0": 5.99, "r2SCAN": 4.71}, "below_conduction_band_in_HSE06_eV": 0.11}]}, "v_O": {"stable_charges_in_HSE06": [2, 1, 0, -1, -2], "charge_transition_levels": [{"transition": "(+2/+1)", "above_valence_band_eV": {"HSE06": 3.63, "PBE0": 4.01, "r2SCAN": 2.85, "r2SCAN_in_the_large_cell": 2.85}, "below_conduction_band_in_HSE06_eV": 2.05}, {"transition": "(+1/0)", "above_valence_band_eV": {"HSE06": 4.02, "PBE0": 4.4, "r2SCAN": 3.3, "r2SCAN_in_the_large_cell": 3.3}, "below_conduction_band_in_HSE06_eV": 1.67}, {"transition": "(0/-1)", "above_valence_band_eV": {"HSE06": 5.32, "PBE0": 5.72, "r2SCAN": 4.47, "r2SCAN_in_the_large_cell": 4.47}, "below_conduction_band_in_HSE06_eV": 0.37}, {"transition": "(-1/-2)", "above_valence_band_eV": {"HSE06": 5.64, "PBE0": 6.05, "r2SCAN": 4.76, "r2SCAN_in_the_large_cell": 4.76}, "below_conduction_band_in_HSE06_eV": 0.05}]}}, "states": [{"method": "HSE06", "charge": 2, "stable_for_fermi_levels_eV": [0.0, 3.58], "net_spin_μB": 0, "structure": "One Zr lies on a 7-fold site of Hf, with 6 O at 2.03 to 2.21 Å. A 3-fold site of O is empty, 2.28 Å from the Zr.", "energy_eV": {"HSE06": 12099.153}, "of_which_Kumagai_Oba_correction_eV": 0.123, "nearest_atoms": ["Zr -0.97 0.59 -0.16", "O -2.36 1.65 0.86", "O 0.45 1.85 -0.87", "O -1.43 -0.94 -1.51", "O 0.01 1.07 1.65", "O -1.94 1.57 -1.75", "O 2.90 -1.02 0.95", "O -1.82 -1.03 1.08", "Hf 2.26 -2.27 -0.65", "Hf 1.74 0.16 2.21", "O 1.31 -1.27 -2.22", "O 0.40 -3.06 -0.73", "O 0.54 -1.41 2.72", "O 2.75 1.61 0.89"]}, {"method": "HSE06", "charge": 1, "stable_for_fermi_levels_eV": [3.58, 4.02], "net_spin_μB": 1, "structure": "One Zr lies on a 7-fold site of Hf, with 6 O at 2.03 to 2.23 Å. A 3-fold site of O is empty, 2.14 Å from the Zr. Its largest moments, in μB, are 0.28 on Zr, 0.18 on Hf and 0.17 on Hf.", "energy_eV": {"HSE06": 12102.737}, "of_which_Kumagai_Oba_correction_eV": -0.031, "nearest_atoms": ["Zr -0.90 0.56 -0.14", "O 0.39 1.94 -0.87", "O -2.40 1.65 0.85", "O -0.06 1.15 1.71", "O -1.48 -0.95 -1.53", "Hf 2.13 -2.15 -0.60", "O -1.97 1.58 -1.77", "Hf 1.65 0.14 2.11", "O -1.90 -1.03 1.07", "O 3.03 -1.03 1.01", "O 1.28 -1.32 -2.34", "O 0.48 -1.41 2.72", "O 0.34 -3.09 -0.79", "O 2.70 1.63 0.85"]}, {"method": "HSE06", "charge": 0, "stable_for_fermi_levels_eV": [4.02, 5.15], "net_spin_μB": 0, "structure": "One Zr lies on a 7-fold site of Hf, with 6 O at 2.04 to 2.25 Å. A 4-fold site of O is empty, 2.15 Å from the Zr.", "energy_eV": {"HSE06": 12106.758}, "of_which_Kumagai_Oba_correction_eV": 0, "nearest_atoms": ["Zr 0.78 -0.55 -0.49", "O 1.97 0.95 -1.21", "O 2.52 -1.67 -0.18", "Hf -1.42 2.03 -0.92", "O 1.52 0.09 1.41", "O 0.12 -2.05 -1.91", "O -0.36 0.48 -2.09", "Hf 0.37 1.59 2.11", "Hf -1.87 -1.01 1.70", "O -0.31 -2.10 0.72", "O -0.32 3.01 0.71", "O -1.20 0.48 3.05", "O -3.14 0.94 -1.20", "O -2.60 -1.65 -0.20", "O -3.56 0.10 1.40"], "next_state_found": {"method": "HSE06", "higher_by_eV": {"HSE06": 0.05}, "net_spin_μB": 0, "structure": "One Zr lies on a 7-fold site of Hf, with 6 O at 2.05 to 2.25 Å. A 4-fold site of O is empty, 2.25 Å from the Zr."}}, {"method": "HSE06", "charge": -1, "stable_for_fermi_levels_eV": [5.15, 5.58], "net_spin_μB": 1, "structure": "One Zr lies on a 7-fold site of Hf, with 6 O at 2.11 to 2.27 Å. A 4-fold site of O is empty, 2.04 Å from the Zr. Its largest moments, in μB, are 0.41 on Zr and 0.12 on Hf.", "energy_eV": {"HSE06": 12111.909}, "of_which_Kumagai_Oba_correction_eV": 0.215, "nearest_atoms": ["Zr 0.74 -0.52 -0.46", "Hf -1.34 1.96 -0.92", "O 2.06 0.90 -1.29", "O 1.54 0.03 1.42", "O 2.56 -1.69 -0.20", "Hf 0.39 1.57 2.04", "Hf -1.82 -1.03 1.65", "O -0.34 0.45 -2.15", "O 0.14 -2.08 -1.95", "O -0.28 -2.19 0.70", "O -0.29 3.04 0.70", "O -1.17 0.46 3.02", "O -3.10 0.90 -1.23", "O -2.59 -1.70 -0.23", "O -3.53 0.07 1.37"], "next_state_found": {"method": "HSE06", "higher_by_eV": {"HSE06": 0.14}, "net_spin_μB": 1, "structure": "One Zr lies on a 7-fold site of Hf, with 6 O at 2.11 to 2.43 Å. A 3-fold site of O is empty, 1.90 Å from the Zr. Its largest moments, in μB, are 0.53 on Zr."}}, {"method": "HSE06", "charge": -2, "stable_for_fermi_levels_eV": [5.58, 5.69], "net_spin_μB": 0, "structure": "One Zr lies on a 7-fold site of Hf, with 6 O at 2.10 to 2.31 Å. A 4-fold site of O is empty, 1.96 Å from the Zr.", "energy_eV": {"HSE06": 12117.487}, "of_which_Kumagai_Oba_correction_eV": 0.605, "nearest_atoms": ["Zr 0.73 -0.49 -0.43", "Hf -1.27 1.88 -0.89", "O 1.55 -0.03 1.44", "O 2.12 0.86 -1.35", "Hf 0.40 1.55 1.96", "Hf -1.79 -1.04 1.62", "O 2.59 -1.71 -0.23", "O -0.33 0.43 -2.19", "O -0.27 -2.23 0.67", "O 0.15 -2.11 -1.98", "O -1.16 0.44 2.99", "O -0.28 3.10 0.68", "O -3.08 0.86 -1.25"], "next_state_found": {"method": "HSE06", "higher_by_eV": {"HSE06": 0.04}, "net_spin_μB": 2, "structure": "One Zr lies on a 7-fold site of Hf, with 6 O at 2.11 to 2.26 Å. A 4-fold site of O is empty, 2.04 Å from the Zr. Its largest moments, in μB, are 0.44 on Zr, 0.33 on Hf, 0.24 on Hf, 0.14 on Hf and 0.12 on O."}}, {"method": "HSE06", "charge": -3, "stable_for_fermi_levels_eV": null, "net_spin_μB": 1, "structure": "One Zr lies 0.30 Å from a 7-fold site of Hf, with 6 O at 2.16 to 2.43 Å. A 4-fold site of O is empty, 1.85 Å from the Zr. Its largest moments, in μB, are 0.37 on Zr and 0.14 on Hf.", "energy_eV": {"HSE06": 12123.216}, "of_which_Kumagai_Oba_correction_eV": 1.168}, {"method": "HSE06", "charge": -4, "stable_for_fermi_levels_eV": null, "net_spin_μB": 0, "structure": "One Zr lies on a 7-fold site of Hf, with 6 O at 2.10 to 2.38 Å. A 4-fold site of O is empty, 1.97 Å from the Zr.", "energy_eV": {"HSE06": 12129.199}, "of_which_Kumagai_Oba_correction_eV": 1.929}, {"method": "HSE06", "charge": -5, "stable_for_fermi_levels_eV": null, "net_spin_μB": 1, "structure": "One Zr lies 0.37 Å from a 7-fold site of Hf, with 6 O at 2.17 to 2.52 Å. A 4-fold site of O is empty, 1.77 Å from the Zr. Its largest moments, in μB, are 0.32 on Hf, 0.15 on Hf and 0.10 on Hf.", "energy_eV": {"HSE06": 12135.526}, "of_which_Kumagai_Oba_correction_eV": 2.786}, {"method": "HSE06", "charge": -6, "stable_for_fermi_levels_eV": null, "net_spin_μB": 0, "structure": "One Zr lies 0.34 Å from a 7-fold site of Hf, with 6 O at 2.15 to 2.54 Å. A 4-fold site of O is empty, 1.90 Å from the Zr.", "energy_eV": {"HSE06": 12141.954}, "of_which_Kumagai_Oba_correction_eV": 3.817}], "search": {"charges_tried": [-6, -5, -4, -3, -2, -1, 0, 1, 2], "r2SCAN_relaxations_in_the_small_cell": 441, "r2SCAN_relaxations_in_the_main_cell": 42, "HSE06_relaxations": 23}, "host_crystal": {"lattice": "relaxed in r²SCAN", "primitive_cell_Å": ["5.1140 0.0000 -0.0063", "0.0000 5.1815 0.0000", "-0.8642 0.0000 5.2243"], "atoms_Å": ["Hf 0.8923 0.2168 1.5230", "Hf 3.3574 4.9648 3.6950", "Hf 3.7896 2.8075 1.0828", "Hf 0.4602 2.3740 4.1351", "O -0.1845 3.8465 2.7241", "O 4.4343 1.3350 2.4938", "O 4.0022 1.2557 5.1060", "O 0.2476 3.9258 0.1120", "O 1.6318 0.8613 3.4243", "O 2.6180 4.3202 1.7937", "O 2.1859 3.4521 4.4058", "O 2.0639 1.7294 0.8121"], "static_permittivity_in_r2SCAN_xx_yy_zz": [19.8, 18.3, 15.0], "supercells": {"small": {"atoms": 96, "nearest_image_Å": 10.6}, "main": {"atoms": 144, "nearest_image_Å": 12.4, "matrix": [[-1, 2, -1], [1, 2, 1], [2, -1, -1]], "k_point": [0.23, -0.23, -0.208]}, "large": {"atoms": 288, "nearest_image_Å": 15.9}}}, "notes_on_the_results": {"notes_with_values_in_HSE06_unless_they_name_another_method": ["Zr_Hf–v_O(-2) has another spin within 0.1 eV, so its spin is undecided.", "v_O(-2) has another spin within 0.1 eV, so its spin is undecided.", "In HSE06 the host traps a hole by itself, 0.10 eV from the band's edge, so a further one that a defect holds no more than 0.05 eV deeper isn't counted."]}, "run_times": ["search of many r²SCAN relaxations, four at a time, in the small cell, 13 runs (95 to 96 atoms): 1,705 to 4,628 s each on 16 vCPUs (AMD EPYC).", "r²SCAN relaxation, in the main cell, 51 runs: 67 to 524 s each on 8 vCPUs (AMD EPYC, Intel Xeon).", "HSE06 band edges, in the primitive cell (12 atoms): 17 s on 32 vCPUs (AMD EPYC).", "r²SCAN band edges, in the primitive cell, 2 runs (12 atoms): 8 to 42 s each on 32 vCPUs (AMD EPYC).", "HSE06 relaxation, in the main cell, 24 runs: 7 to 32 s each on one H100.", "r²SCAN relaxation, in the large cell: 94 s on 32 vCPUs (AMD EPYC).", "r²SCAN relaxation, in the large cell, 6 runs: 7 to 14 s each on one H100.", "PBE0 relaxation, in the main cell, 7 runs: 6 to 17 s each on one H100.", "PBE0 band edges, in the primitive cell (12 atoms): 15 s on 32 vCPUs (AMD EPYC)."]}